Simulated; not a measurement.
{"formula": "Y2ReC2", "space_group": "Pnma", "property": "orbital make-up of the electronic states", "method": {"name": "r²SCAN, with Löwdin's projections of the states", "program": "our DFT code", "known_error": "In our tests on 61 crystals, our DFT code and VASP agreed within 0.05 eV on a centre and 1 point on a share nine times in ten, but another choice of orbitals often changes a share by 10 to 60% of itself, and typically moves a centre by 0.1 eV, or by 0.3 for an early metal's d and 0.7 for a metal's p."}, "notes": ["Our DFT code projects the states on free atoms' orbitals, made orthogonal by Löwdin's method, and our own script averages over energy, so counts and shares are approximate.", "A shell's centre is the mean energy of the middle 80% of its filled states, over all its element's atoms, and its marks are the means around their 10% and 90% points. Its count includes its share of the bonds, so a formally empty shell has one too.", "Energies are from the Fermi level, and states are counted down to −12 eV, or −17 for Y 4d and C 2p. A shell may have gaps between its marks, so its centre is a mean and needn't be a level. Weight in a distant band can pull a mark far out, and the centre too.", "Densities of states are of both spins, and are converged to about 5%, except beside narrow peaks and in dips. Those at the Fermi level are averaged over about 0.1 eV, so beside a steep edge they take in its tail.", "The rest of the states lies in shells that aren't named, such as most elements' outer s, or in no orbital, as between the atoms. Most metals' empty p shells aren't projected on, so their neighbours' counts and shares take in part of that weight.", "The d shell of Y is wide enough to take in part of the neighbours' states, so its weight in the filled states and at the Fermi level can be too high.", "These states are calculated without spin–orbit coupling, which would split Re 5d."], "values": {"filled_shells": {"Y 4d": {"electrons_per_atom": 2.0, "centre_eV": null, "lower_mark_eV": null, "upper_mark_eV": -0.5}, "Re 5d": {"electrons_per_atom": 5.7, "centre_eV": -3.27, "lower_mark_eV": null, "upper_mark_eV": -1.0}, "C 2p": {"electrons_per_atom": 3.3, "centre_eV": -3.43, "lower_mark_eV": -5.3, "upper_mark_eV": -1.6}}, "states_at_the_fermi_level_per_eV_per_atom": 0.38, "mean_states_per_eV_per_atom_in_ranges_from_the_fermi_level": {"−1.5 to 0 eV": 0.39, "−0.3 to 0 eV": 0.34, "0 to 0.3 eV": 0.25, "0 to 1.5 eV": 0.41}, "shares_at_the_fermi_level_percent": {"Y 4d": 48, "Re 5d": 23, "C 2p": 14, "the rest": 15}, "states_at_the_fermi_level_per_eV_per_atom_of_its_element": {"Y 4d": 0.46, "Re 5d": 0.44, "C 2p": 0.13}}, "structure": {"cell": {"a": 6.571, "b": 5.117, "c": 9.889}, "sites": [["Y", "4c", 0.0334, 0.25, 0.2158], ["Y", "4c", 0.1802, 0.25, 0.5562], ["Re", "4c", 0.2224, 0.25, 0.8642], ["C", "4c", 0.3198, 0.25, 0.046], ["C", "4c", 0.4549, 0.25, 0.7407]], "relaxed_in": "r²SCAN", "starting_structure": "a calculated one from the Materials Project"}, "ground_state": {"method": "r²SCAN", "program": "our DFT code", "energy_above_hull_meV_per_atom": 0, "magnetic_order": "none"}, "notes_on_the_results": {"notes": ["Part of Y 4d lies far down, among the s bands, which pull its lower mark down to −8.6 eV, and can pull its centre too, which comes out at −2.75 eV, so neither is given as a value.", "Part of Re 5d lies far down, among the s bands, which pull its lower mark down to −7.1 eV, so that isn't given as a value.", "Within 1.5 eV of the Fermi level the density of states, per eV and atom and averaged over about 0.1 eV, is highest (0.61) at +1.40 eV. Within 1.5 eV of the Fermi level it is lowest (0.17) at +0.35 eV."]}, "run_times": {"this_property": ["Our DFT code, r²SCAN single point with density of states (20 atoms, 168 k-points, 910-point k-mesh for the density of states): 49 s on 16 vCPUs (AMD EPYC)."]}}